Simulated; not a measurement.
{"formula": "YAu2In", "space_group": "Fm-3m", "property": "phonon-limited electrical resistivity", "method": {"name": "Harmonic phonons and their coupling to the electrons by linear response in PBEsol, with spin–orbit coupling, and then the Boltzmann equation, whose result our own script scales to the converged plasma energy", "program": "dft", "known_error": "In our tests on 16 heavy metals it gave 0.6 to 1.3 times the measured resistivities, and typically 0.85 times."}, "notes": ["The mesh of phonons stands for a supercell 12 Å wide. The electrons' smearing of 0.4 eV, with which the phonons were calculated, can hide a weak charge-density wave. For the sums over the Fermi surface, the phonons and their coupling were interpolated onto a much denser mesh.", "The wire is a square one along an edge of the cubic cell, whose walls scatter every electron diffusely. Wires in other directions may differ: in our two tests on cubic metals, they gave up to 7% more in NiAl, and about twice as much in ReO₃.", "In our tests on 19 superconductors, which were without spin–orbit coupling, λ in PBEsol missed the value inferred from experiment by a factor of 1.4 on average.", "It's in PBEsol since we don't run r²SCAN's linear response with spin–orbit coupling."], "caution": "Some of these results are doubtful; see the notes after them.", "structure": {"cell": {"a": 6.951}, "sites": [["Y", "4a", 0, 0, 0], ["Au", "8c", 0.25, 0.25, 0.25], ["In", "4b", 0.5, 0.5, 0.5]], "relaxed_in": "r²SCAN", "starting_structure": "a measured one from the Crystallography Open Database"}, "values": {"resistivity_300K_microohm_cm": 26, "resistivity_rise_300K_percent_per_K": 0.34, "resistivity_77K_microohm_cm": 6.2, "resistivity_of_8nm_wire_along_best_of_three_axes_300K_microohm_cm": 39, "current_weighted_mean_free_path_300K_nm": 4.8, "drude_lifetime_300K_fs": 5.0, "electronic_thermal_conductivity_by_wiedemann_franz_300K_W_per_m_K": 28, "plasma_energy_eV": 6.1, "root_mean_square_fermi_speed_1e6_m_per_s": 0.83, "states_of_both_spins_at_fermi_level_per_eV_per_atom": 0.42, "electron_phonon_coupling_lambda": 0.81, "transport_electron_phonon_coupling": 0.86, "phonon_energy_below_which_half_of_the_transport_coupling_lies_meV": 4.5, "phonon_energy_below_which_half_of_the_resistivity_at_77K_lies_meV": 4.1}, "ground_state": {"method": "r²SCAN", "program": "dft", "energy_above_hull_meV_per_atom": 0, "magnetic_order": "none"}, "notes_on_the_results": {"notes": ["The values aren't for the structure given, but for the one to which it relaxes again in PBEsol without spin–orbit coupling, where its volume is 2.8% smaller.", "The density of states is averaged over much less than 0.1 eV, and a mean over that range differs from it.", "In μΩ cm, the resistivity is 1207 times the transport coupling, λ_tr, over the square of the plasma energy in eV, times 0.99 for how fully 300 K excites the phonons, and times 0.95 for the rest: the current favours the states that scatter least, and the bands change within kT of the Fermi level. The rise with temperature and the value at 77 K are by Ziman's formula, which at 77 K lay 10 to 80% above the full Boltzmann equation in our tests.", "The mean free path isn't scaled to the converged plasma energy, and its convergence with the mesh for the Fermi surface wasn't checked. With an eighth of the points on the mesh for the Fermi surface, the resistivity comes out 2% higher, and the wire's differs by 1%. The density of states on the mesh for the Fermi surface is 3% above the converged one, so λ is probably about as much too high. The figure that is given for the states at the Fermi level is the converged one, and not the mesh's. The phonons' own mesh wasn't refined. At q = (0.5, 0.5, 0.5) in the reciprocal axes of the cell that is given, where a distortion would double the primitive cell, the phonons are merely interpolated, so an instability there could be missed."]}, "run_times": {"this_property": ["PBEsol single point (4 atoms, 5×5×5 k-mesh): 3 s on 4 vCPUs (AMD EPYC 9R45).", "PBEsol relaxation (4 atoms, 432 k-points, 5 steps): 4 s on 4 vCPUs (Intel Xeon 6975P-C).", "PBEsol relaxation (4 atoms, 14×14×14 k-mesh, 4 steps): 10 s on 16 vCPUs (AMD EPYC).", "PBEsol+SOC DFPT electron–phonon coupling with its ground state, Boltzmann resistivity and Eliashberg equations (4 atoms, 432 k-points, 16-point q-mesh, 8,192-point fine k- and q-mesh): 13 min on 60 vCPUs (Intel Xeon).", "Together these used 13 vCPU-hours."]}}